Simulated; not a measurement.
{"formula": "Zr6NiSn2H10", "space_group": "P-62c", "property": "orbital make-up of the electronic states", "method": {"name": "r²SCAN, with Löwdin's projections of the states", "program": "our DFT code", "known_error": "In our tests on 61 crystals, our DFT code and VASP agreed within 0.05 eV on a centre and 1 point on a share nine times in ten, but another choice of orbitals often changes a share by 10 to 60% of itself, and typically moves a centre by 0.1 eV, or by 0.3 for an early metal's d and 0.7 for a metal's p."}, "notes": ["Our DFT code projects the states on free atoms' orbitals, made orthogonal by Löwdin's method, and our own script averages over energy, so counts and shares are approximate.", "A shell's centre is the mean energy of the middle 80% of its filled states, over all its element's atoms, and its marks are the means around their 10% and 90% points. Its count includes its share of the bonds, so a formally empty shell has one too.", "Energies are from the Fermi level, and states are counted down to −12 eV, or −17 for Zr 4d, Sn 5s and Sn 5p. A shell may have gaps between its marks, so its centre is a mean and needn't be a level. Weight in a distant band can pull a mark far out, and the centre too.", "Densities of states are of both spins, and are converged to about 5%, except beside narrow peaks and in dips. Those at the Fermi level are averaged over about 0.1 eV, so beside a steep edge they take in its tail.", "The rest of the states lies in shells that aren't named, such as most elements' outer s, or in no orbital, as between the atoms. Most metals' empty p shells aren't projected on, so their neighbours' counts and shares take in part of that weight.", "These states are calculated without spin–orbit coupling, which would split Sn 5p."], "values": {"filled_shells": {"Zr 4d": {"electrons_per_atom": 3.2, "centre_eV": -3.16, "lower_mark_eV": -7.1, "upper_mark_eV": -0.5}, "Ni 3d": {"electrons_per_atom": 8.9, "centre_eV": -2.39, "lower_mark_eV": -4.7, "upper_mark_eV": -1.1}, "Sn 5s": {"electrons_per_atom": 1.3, "centre_eV": -8.22, "lower_mark_eV": -9.8, "upper_mark_eV": -5.6}, "Sn 5p": {"electrons_per_atom": 2.9, "centre_eV": -3.11, "lower_mark_eV": -6.4, "upper_mark_eV": -1.5}, "H 1s": {"electrons_per_atom": 1.1, "centre_eV": -6.62, "lower_mark_eV": -8.7, "upper_mark_eV": -4.1}}, "states_at_the_fermi_level_per_eV_per_atom": 0.41, "mean_states_per_eV_per_atom_in_ranges_from_the_fermi_level": {"−1.5 to 0 eV": 0.31, "−0.3 to 0 eV": 0.32, "0 to 0.3 eV": 0.44, "0 to 1.5 eV": 0.36}, "shares_at_the_fermi_level_percent": {"Zr 4d": 77, "Ni 3d": 7, "Sn 5p": 7, "H 1s": 3, "Sn 5s": 1, "the rest": 6}, "states_at_the_fermi_level_per_eV_per_atom_of_its_element": {"Zr 4d": 1.0, "Ni 3d": 0.54, "Sn 5s": 0.026, "Sn 5p": 0.26, "H 1s": 0.02}}, "structure": {"cell": {"a": 8.138, "c": 7.321}, "sites": [["Zr", "6g", 0.2579, 0, 0], ["Zr", "6h", 0.0486, 0.6328, 0.25], ["Ni", "2b", 0, 0, 0.25], ["Sn", "4f", "1/3", "2/3", 0.5408], ["H", "2a", 0, 0, 0], ["H", "6g", 0.7269, 0, 0], ["H", "6h", 0.1032, 0.4014, 0.25], ["H", "6h", 0.2366, 0.1173, 0.25]], "relaxed_in": "r²SCAN", "starting_structure": "a calculated one from the Materials Project"}, "ground_state": {"method": "r²SCAN", "program": "our DFT code", "energy_above_hull_meV_per_atom": 102, "magnetic_order": "none"}, "notes_on_the_results": {"notes": ["Within 1.5 eV of the Fermi level the density of states, per eV and atom and averaged over about 0.1 eV, is highest (0.51) at +1.45 eV. Within 1.5 eV of the Fermi level it is lowest (0.14) at −0.40 eV."]}, "run_times": {"this_property": ["Our DFT code, r²SCAN single point with density of states (38 atoms, 5×5×5 k-mesh, 900-point k-mesh for the density of states): 81 s on 16 vCPUs (AMD EPYC)."]}}